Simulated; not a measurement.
{"formula": "C14H18N2S6", "space_group": "P-1", "property": "electric field gradients and quadrupole couplings", "method": {"name": "r²SCAN+rVV10", "program": "dft", "known_error": "In our tests on 74 crystals, 83 quadrupole couplings of various elements lay typically 10% from the measured ones, and within 25% four times in five, though small ones can be far off."}, "notes": ["The gradients are for atoms at rest. Vzz is the tensor's principal value of largest size. A coupling is the size of eQVzz/h, for the isotope's tabulated quadrupole moment Q (Stone, IAEA, INDC(NDS)-0833, 2021). A site's number counts its element's sites in the structure's order.", "Our tests had no ²H, and no ¹⁴N in a molecule. Where water or a CH₃, NH₃ or NH₄ group turns, a measured coupling is an average, and can be far smaller."], "caution": "Some of these results are doubtful; see the notes after them.", "structure": {"cell": {"a": 4.355, "b": 7.037, "c": 13.911, "alpha": 91.22, "beta": 94.84, "gamma": 96.58}, "sites": [["C", "2i", -0.0089, 0.46, 0.2546], ["C", "2i", 0.001, 0.2881, 0.4125], ["C", "2i", 0.1906, 0.3768, 0.3344], ["C", "2i", 0.2071, 0.2189, 0.4952], ["C", "2i", 0.2461, 0.4265, 0.1026], ["C", "2i", 0.3308, 0.7204, 0.1867], ["C", "2i", 0.4511, 0.5356, 0.0419], ["H", "2i", 0.0742, 0.169, 0.5548], ["H", "2i", 0.1216, 0.422, 0.7176], ["H", "2i", 0.1385, 0.6062, 0.5601], ["H", "2i", 0.1633, 0.8311, 0.619], ["H", "2i", 0.182, 0.6501, 0.7804], ["H", "2i", 0.3178, 0.2693, 0.3026], ["H", "2i", 0.3295, 0.1018, 0.4712], ["H", "2i", 0.3622, 0.4918, 0.366], ["H", "2i", 0.3837, 0.3338, 0.5237], ["N", "2i", 0.1823, 0.5378, 0.1798], ["S", "2i", 0.1089, 0.199, 0.0843], ["S", "2i", 0.3147, 0.8811, 0.2726], ["S", "2i", 0.4467, 0.232, 0.9116]], "relaxed_in": "r²SCAN+rVV10", "starting_structure": "a measured one from the Crystallography Open Database"}, "values": {"sites": {"C1": {"Vzz_1e21_V_per_m2": 3.94, "asymmetry": 0.22}, "C2": {"Vzz_1e21_V_per_m2": -0.55, "asymmetry": 1.0}, "C3": {"Vzz_1e21_V_per_m2": 0.89, "asymmetry": 0.61}, "C4": {"Vzz_1e21_V_per_m2": 0.56, "asymmetry": 0.52}, "C5": {"Vzz_1e21_V_per_m2": -2.21, "asymmetry": 0.84}, "C6": {"Vzz_1e21_V_per_m2": -2.05, "asymmetry": 0.97}, "C7": {"Vzz_1e21_V_per_m2": -1.66, "asymmetry": 0.12}, "H1": {"Vzz_1e21_V_per_m2": 2.78, "asymmetry": 0.02, "isotope": "2H", "quadrupole_coupling_size_MHz": 0.192, "highest_NQR_line_MHz": 0.145}, "H2": {"Vzz_1e21_V_per_m2": 2.66, "asymmetry": 0.07, "isotope": "2H", "quadrupole_coupling_size_MHz": 0.183, "highest_NQR_line_MHz": 0.141}, "H3": {"Vzz_1e21_V_per_m2": 2.75, "asymmetry": 0.03, "isotope": "2H", "quadrupole_coupling_size_MHz": 0.19, "highest_NQR_line_MHz": 0.144}, "H4": {"Vzz_1e21_V_per_m2": 2.69, "asymmetry": 0.02, "isotope": "2H", "quadrupole_coupling_size_MHz": 0.186, "highest_NQR_line_MHz": 0.141}, "H5": {"Vzz_1e21_V_per_m2": 2.64, "asymmetry": 0.08, "isotope": "2H", "quadrupole_coupling_size_MHz": 0.182, "highest_NQR_line_MHz": 0.14}, "H6": {"Vzz_1e21_V_per_m2": 2.68, "asymmetry": 0.04, "isotope": "2H", "quadrupole_coupling_size_MHz": 0.185, "highest_NQR_line_MHz": 0.141}, "H7": {"Vzz_1e21_V_per_m2": 2.8, "asymmetry": 0.03, "isotope": "2H", "quadrupole_coupling_size_MHz": 0.194, "highest_NQR_line_MHz": 0.147}, "H8": {"Vzz_1e21_V_per_m2": 2.73, "asymmetry": 0.04, "isotope": "2H", "quadrupole_coupling_size_MHz": 0.188, "highest_NQR_line_MHz": 0.143}, "H9": {"Vzz_1e21_V_per_m2": 2.83, "asymmetry": 0.02, "isotope": "2H", "quadrupole_coupling_size_MHz": 0.196, "highest_NQR_line_MHz": 0.148}, "N": {"Vzz_1e21_V_per_m2": -5.66, "asymmetry": 0.16, "Vzz_axis": "at 89° to its shortest bond (to C)", "isotope": "14N", "quadrupole_coupling_size_MHz": 2.79, "highest_NQR_line_MHz": 2.21}, "S1": {"Vzz_1e21_V_per_m2": -20.9, "asymmetry": 0.42, "isotope": "33S", "quadrupole_coupling_size_MHz": 35.0, "highest_NQR_line_MHz": 18.0}, "S2": {"Vzz_1e21_V_per_m2": -21.2, "asymmetry": 0.51, "isotope": "33S", "quadrupole_coupling_size_MHz": 35.5, "highest_NQR_line_MHz": 18.5}, "S3": {"Vzz_1e21_V_per_m2": 17.8, "asymmetry": 0.82, "isotope": "33S", "quadrupole_coupling_size_MHz": 29.8, "highest_NQR_line_MHz": 16.5}}}, "ground_state": {"method": "r²SCAN+rVV10", "program": "dft", "energy_above_hull_meV_per_atom": 147, "magnetic_order": "none"}, "notes_on_the_results": {"notes": ["By Löwdin's projections, N's p orbital along the axis of Vzz holds 1.47 electrons, and the two across it 1.19 each on average. These counts move charge from anions to cations, so they compare only between sites with like neighbours, and to about 0.03 electron. In our tests such counts followed large changes of a gradient, but not always those of about 10%.", "Where the asymmetry is near 1, Vzz's sign and axis say little.", "The remaining notes are on the crystal's structure and ground state.", "In our tests on crystals of molecules, so narrow a gap in r²SCAN+rVV10 was typically 25 to 40% narrower than HSE06's, which may itself be too narrow."]}, "run_times": {"this_property": ["r²SCAN+rVV10 single point with electric field gradients (40 atoms, 96 k-points): 15 s on 16 vCPUs (AMD EPYC).", "r²SCAN+rVV10 single point (40 atoms, 96 k-points): 26 s on 16 vCPUs (AMD EPYC).", "Together these used 11 vCPU-minutes."]}}